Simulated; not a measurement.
{"formula": "KYPo2", "space_group": "R-3m", "property": "orbital make-up of the electronic states", "method": {"name": "r²SCAN+rVV10, with Löwdin's projections of the states", "program": "our DFT code", "known_error": "In our tests on 61 crystals, our DFT code and VASP agreed within 0.05 eV on a centre and 1 point on a share nine times in ten, but another choice of orbitals often changes a share by 10 to 60% of itself, and typically moves a centre by 0.1 eV, or by 0.3 for an early metal's d and 0.7 for a metal's p."}, "notes": ["Our DFT code projects the states on free atoms' orbitals, made orthogonal by Löwdin's method, and our own script averages over energy, so counts and shares are approximate.", "A shell's centre is the mean energy of the middle 80% of its filled states, over all its element's atoms, and its marks are the means around their 10% and 90% points. Its count includes its share of the bonds, so a formally empty shell has one too.", "Energies are from the valence-band top, and states are counted down to −17 eV. A shell may have gaps between its marks, so its centre is a mean and needn't be a level. Weight in a distant band can pull a mark far out, and the centre too.", "The shares of the highest filled and the lowest empty state are means over any states that are degenerate with them. Those within 0.3 eV can differ, since a flatter band nearby can outweigh that state.", "The rest of the states lies in shells that aren't named, such as most elements' outer s, or in no orbital, as between the atoms. Most metals' empty p shells aren't projected on, so their neighbours' counts and shares take in part of that weight.", "The d shell of Y is wide enough to take in part of the neighbours' states, so its weight in the filled states can be too high.", "These states are calculated without spin–orbit coupling, which would split Po 6p, and could mix or swap the make-up of the band edges.", "The remaining notes are on the crystal's structure and ground state.", "Nearly all the compounds of Po from which the hull is built are copies of like elements' compounds, so a missing competing phase is likelier than usual.", "Without spin–orbit coupling, the gap in r²SCAN+rVV10 of a compound of Pb, Bi or Po can be far wider than the real one, as it is in PbTe and Bi₂Te₃.", "With spin–orbit coupling a gap in r²SCAN+rVV10 is usually too narrow, so it needn't be nearer the real one than the gap without."], "structure": {"cell": {"a": 4.561, "c": 24.873}, "sites": [["K", "3a", 0, 0, 0], ["Y", "3b", 0, 0, 0.5], ["Po", "6c", 0, 0, 0.2381]], "relaxed_in": "r²SCAN+rVV10", "starting_structure": "a guess, made by putting other elements into another crystal's structure, with its cell estimated from like compounds, by learned potentials and a fit to DFT's volumes"}, "values": {"filled_shells": {"K 3p": {"electrons_per_atom": 6.0, "centre_eV": -14.24, "lower_mark_eV": -14.3, "upper_mark_eV": -14.2}, "Y 4d": {"electrons_per_atom": 1.8, "centre_eV": -2.16, "lower_mark_eV": -8.4, "upper_mark_eV": -1.2}, "Po 6p": {"electrons_per_atom": 4.8, "centre_eV": -1.82, "lower_mark_eV": -3.0, "upper_mark_eV": -0.8}}, "shares_within_0.3_eV_of_the_valence_band_top_percent": {"Po 6p": 94, "Y 4d": 4, "the rest": 2}, "shares_within_0.3_eV_of_the_conduction_band_bottom_percent": {"Y 4d": 81, "Po 6p": 7, "the rest": 13}, "shares_of_the_highest_filled_state_percent": {"Po 6p": 99, "the rest": 1}, "shares_of_the_lowest_empty_state_percent": {"Y 4d": 82, "Po 6p": 5, "the rest": 13}}, "ground_state": {"method": "r²SCAN+rVV10", "program": "our DFT code", "energy_above_hull_meV_per_atom": 0, "magnetic_order": "none"}, "notes_on_the_results": {"notes": ["The highest energy at which K 3p holds most of the states is −14.14 eV, and the next band begins 1.40 eV above that."]}, "run_times": {"this_property": ["Our DFT code, r²SCAN+rVV10 single point with density of states (4 atoms, 7×7×7 k-mesh, 14×14×14 k-mesh for the density of states): 16 s on 16 vCPUs (Intel Xeon)."]}}